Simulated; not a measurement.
{"formula": "BaSr4Au2O8", "space_group": "I4/mmm", "property": "point defect", "of": {"defect": "La on Ba's site"}, "method": {"name": "HSE06 supercell at one k-point, with the atoms held where r²SCAN left them after a search in PBEsol, and corrected for its size", "program": "VASP 6.6.1, with our DFT code for the band gap and the permittivities, and pydefect 0.10.1 for the correction"}, "notes": ["Charges from +1 to −1 were calculated, in a supercell of 60 atoms whose images lie 10.7 Å apart. There, at one mean-value k-point, away from Γ, VASP relaxed ten defect structures with PBEsol, and then, with r²SCAN, the best at each charge that the defect held. A relaxation stops, often at its first step in the second functional, once it is predicted to gain under 4 meV more in the first or 8 meV in the second, and that gain is counted. One that runs out of steps may have up to 50 meV left. The size correction (after Kumagai and Oba) uses a static permittivity of 12.4 to 13.4 by axis.", "This La has its usual valence at a charge of +1, so at −1 the last electrons may be trapped on the host's atoms beside it. Only the nearest neighbours are listed, so longer bonds may be left out.", "The remaining notes are on the crystal's structure and ground state.", "In our tests on compounds of Rh, Ir, Pd, Pt or Au with oxygen or a halogen, the gap in r²SCAN was typically 30 to 50% narrower than HSE06's, which may itself be too wide."], "caution": "Some of these results are doubtful; see the notes after them.", "values": {"host_band_gap_eV": 3.02, "stable_charges": null, "transition_levels": [{"charges": "+1/-1", "above_valence_band_eV": null, "below_conduction_band_eV": null}]}, "structure": {"cell": {"a": 8.434, "c": 6.584}, "sites": [["Ba", "2a", 0, 0, 0], ["Sr", "8h", 0.2784, 0.2784, 0], ["Au", "4d", 0, 0.5, 0.25], ["O", "16n", 0, 0.2603, 0.2432]], "relaxed_in": "r²SCAN", "starting_structure": "a calculated one, made by putting other elements into a structure from the Materials Project or the Crystallography Open Database and relaxing it with the learned potential PET-OMat"}, "ground_state": {"method": "r²SCAN", "program": "our DFT code", "energy_above_hull_meV_per_atom": 0, "magnetic_order": "none"}, "notes_on_the_results": {"notes": ["VASP then ran HSE06 on four of the defect's structures and on the perfect cell, with the atoms held. Those are the states that were stable in r²SCAN or might become so, with any other spin that lay lowest in PBEsol but that neither of the two could hold, and the hybrid hasn't tested any other charge. The valence-band top is the perfect cell's highest level, moved by r²SCAN's step from its k-point to the true top, and the gap of 3.0 eV is HSE06's by our DFT code. These values leave out spin–orbit coupling, which narrows the ground state's gap by 0.04 eV.", "As the Fermi level rises through the gap, the defect's charge seems to go from +1 to −1. (+1/−1) isn't settled: at a charge of 0, the study in r²SCAN, with self-interaction taken out, traps its electron, and the hybrid binds it less than that study does, and by under 0.6 eV if at all, on a structure from that study. Whatever that state's energy, the charges +1 and −1 cross 2.61 eV above the valence-band top and 0.40 eV below the conduction-band bottom, so the donor level is at least that deep. The charge of −1 may not be stable at all, since the state at a charge of 0 may lie lower.", "Counting from the valence-band top, the study from r²SCAN's energies, in the same gap, has (+1/0) at 2.33 eV. That study's energy at a charge of 0 isn't plain r²SCAN's, whose self-interaction tends to spread a carrier. The trapped electron's energy is taken from its orbital, as calculated in the same structure without that carrier. Not all of that study's levels are settled.", "At a charge of +1, it has 8 O at 2.57 to 2.62 Å, where Ba had 8 O at 2.72 Å. At a charge of −1, it has 8 O at 2.17 to 2.89 Å, where Ba had 8 O at 2.72 Å.", "With self-interaction taken out, the study in r²SCAN traps an electron 0.69 eV from the conduction-band bottom, at a charge of 0. Methods can differ by half an eV or more on such a carrier, even on one structure.", "Where La has a partly filled d or f shell, its levels are less sure, since its structures and spins come from semilocal functionals, and a hybrid too can misplace such a shell. At a charge of −1 the extra electrons spread widely from each of the search's usual starting structures that settled in PBEsol, whose conduction band lies too low. So three distorted starting structures were relaxed again at a k-point where that band lies 0.30 eV higher. The lowest structure that kept those electrons localised was relaxed in r²SCAN at the usual k-point, and kept them there too.", "These further numbers aren't settled. A state at a charge of 0 isn't counted, since a carrier is bound less than in r²SCAN with its self-interaction taken out. If it is counted, then by HSE06's own states, at +1, 0 and −1, the metastable (+1/0) lies 0.34 eV below the conduction-band bottom.", "No starting structure put a second electron into the first one's distortion, so a state with two may lie lower than any here, which would deepen its level or add one.", "HSE06 often makes so wide a gap too narrow, by a few tenths of an eV or, in the widest, by over 2 eV, so levels may lie further from one edge or both than is given, and one just inside the true gap may be missed."], "on_the_method": {"known_error": "Twenty donors' levels were 0.13 eV from measured ones on average, but the eight deeper than 0.1 eV were 0.3 off and the worst 1.2."}}, "run_times": {"this_property": ["Our DFT code, r²SCAN single point (15 atoms, 45 k-points): 9 s on 4 vCPUs (Intel Xeon).", "Our DFT code, HSE06 single point with band energies (15 atoms, 45 k-points, bands at 1 k-point): 44 s on 16 vCPUs (AMD EPYC).", "Our DFT code, r²SCAN single point with band energies (15 atoms, 5×5×5 k-mesh, bands at 4 k-points): 12 s on 4 vCPUs (Intel Xeon).", "Our DFT code, r²SCAN DFPT Γ-point phonons, permittivity and Born charges with their ground state (15 atoms, 4×4×4 k-mesh, further k-points of its own for the field's response): 43 s on 16 vCPUs (AMD EPYC).", "pydefect, finite-size charge corrections, 16 runs: 2 to 3 s each on 4 vCPUs (AMD EPYC), summing to 41 s.", "Its runs, timed or not, include those on the perfect crystal, and the semilocal search for the defect's structures."]}}